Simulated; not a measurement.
{"formula": "BaAl3", "space_group": "Pmma", "property": "optical response and colour of a metal", "method": {"name": "r²SCAN", "program": "dft", "known_error": "In our tests on 21 metals, its reflectance near 633 nm missed the measured one by 4 percentage points in the median, but by 19 to 28 in copper, TiN and AuAl₂, and in an earlier test by 38 in VN."}, "notes": ["The spectrum is that of independent particles, without local fields or spin–orbit coupling. The free electrons' damping isn't calculated, but taken as 0.1 eV. The transitions between bands are smeared by 0.1 eV, and their lifetimes, which would smooth peaks and dips, are left out.", "A reflectance is a flat surface's at normal incidence, and the colour is that of its mirror reflection in daylight. They and ε are means over polarisations. The film is free-standing and has that mean ε, and the sunlight is AM1.5G. The sphere is far smaller than the wavelength, and a value for a range is a mean over photon energy.", "The lowest plasmon is taken as the first energy at which ε₁ rises through zero with an ε₂ under 2, or under 5 if that zero is sharp. The strongest peak of energy loss can lie far higher. Over 8 eV ε₁ often grazes zero, so the plasmon can be many eV wide, and another zero could have counted. Its energy hasn't been tested against measurement."], "structure": {"cell": {"a": 5.752, "b": 4.385, "c": 8.119}, "sites": [["Ba", "2e", 0.25, 0, 0.3353], ["Al", "2b", 0, 0.5, 0], ["Al", "2e", 0.25, 0, 0.9113], ["Al", "2f", 0.25, 0.5, 0.7116]], "relaxed_in": "r²SCAN", "starting_structure": "a calculated one from the Alexandria database"}, "values": {"unscreened_plasma_energy_of_free_electrons_eV": 4.09, "least_unscreened_plasma_energy_over_polarisations_eV": 2.45, "polarisation_of_plasmon_and_onset": "along a", "lowest_plasmon_eV": 11.42, "interband_onset_eV": null, "reflectance_percent": {"450 nm": 63, "550 nm": 63, "633 nm": 60, "650 nm": 60}, "permittivity_at_633_nm": {"ε1": -2.5, "ε2": 26}, "interband_ε2": {"0.5 eV": 55, "0.75 eV": 36, "1 eV": 32, "1.25 eV": 30, "1.5 eV": 28, "2 eV": 25, "3 eV": 17, "5 eV": 3.5}, "plasmonic_quality_−ε1/ε2_at_633_nm": 0.1, "colour_CIELAB": {"L*": 83, "a*": -1, "b*": -1, "C*": 1}, "sunlight_absorbed_by_an_opaque_piece_percent": 38, "daylight_through_a_10_nm_film_percent": 18, "width_of_hyperbolic_range_eV": 0.0, "absorption_of_a_small_sphere_in_water_um2_per_um3": {"400 to 700 nm": 11, "700 to 1350 nm": 4.4}, "mean_interband_ε2_from_800_to_2500_nm": 34}, "ground_state": {"method": "r²SCAN", "program": "dft", "energy_above_hull_meV_per_atom": 50, "magnetic_order": "none"}, "notes_on_the_results": {"notes": ["The free electrons' plasma energy is 4.09 eV (4.8 along a, 4.6 along b and 2.5 along c). The plasmon is given for light polarised along a, where the crystal conducts best. That polarisation's ε₁ first rises through zero at 1.27 eV, but with an ε₂ of 27 that is too damped to count as a plasmon. The lowest zero that is sharp, or has little loss, is the plasmon at 11.42 eV.", "For light polarised along a, the ε₂ of the transitions between bands is already over 1 at 0.3 eV, the lowest energy that is looked at, so no onset is given. A clear window, in which it stays under 1 just above the plasmon, is looked for only where the plasmon lies under 5 eV.", "At 633 nm, by axis, ε is 1.4 + 25i along a, −16 + 28i along b and 7.3 + 24i along c. Depending on the polarisation, it reflects 56% along a, 71% along b and 53% along c, a contrast of 18 points.", "The absorption of a small sphere of it in water has no strong, clear peak between 0.5 and 5 eV, but rises to 120 μm² per μm³ by 5 eV. The sphere's plasmon needs ε₁ near −3.5 and a small ε₂.", "From 0.40 eV to 2.65 eV, ε₁ is negative for one polarisation and positive for another. But to count as hyperbolic it has to be larger in size than ε₂ in both, and no such range is 0.05 eV wide. Within that stretch it comes nearest at 0.84 eV, where ε is −14 + 35i along a, −24 + 46i along b and 14 + 27i along c."]}, "run_times": {"this_property": ["r²SCAN single point with independent-particle optics (8 atoms, 280 k-points, 140-point k-mesh for the optics, 87 bands, k·p interpolation between the k-points): 1.7 min on 4 vCPUs (Intel Xeon)."]}}